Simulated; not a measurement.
{"formula": "Na2TlRhCl6", "space_group": "R3", "property": "electric field gradients and quadrupole couplings", "method": {"name": "r²SCAN+rVV10", "program": "dft", "known_error": "In our tests on 74 crystals, 83 quadrupole couplings of various elements lay typically 10% from the measured ones, and within 25% four times in five, though small ones can be far off."}, "notes": ["The gradients are for atoms at rest. Vzz is the tensor's principal value of largest size. A coupling is the size of eQVzz/h, for the isotope's tabulated quadrupole moment Q (Stone, IAEA, INDC(NDS)-0833, 2021). A site's number counts its element's sites in the structure's order.", "Spin–orbit coupling is left out, which can move the gradients at and beside Tl. In our tests it moved some heavy elements' by next to nothing, and Bi's in Bi₂Se₃ by over half.", "We haven't compared a gradient at Tl with measurement, so the known error doesn't cover it.", "The remaining notes are on the crystal's structure and ground state.", "In our tests on compounds of Rh, Ir, Pd, Pt or Au with oxygen or a halogen, the gap in r²SCAN+rVV10 was typically 30 to 50% narrower than HSE06's, which may itself be too wide."], "values": {"sites": {"Na1": {"Vzz_1e21_V_per_m2": 0.55, "asymmetry": 0.0, "isotope": "23Na", "quadrupole_coupling_size_MHz": 1.38, "highest_NQR_line_MHz": 0.69}, "Na2": {"Vzz_1e21_V_per_m2": -0.2, "asymmetry": 0.0, "isotope": "23Na", "quadrupole_coupling_size_MHz": 0.508, "highest_NQR_line_MHz": 0.254}, "Tl": {"Vzz_1e21_V_per_m2": 2.35, "asymmetry": 0.0}, "Rh": {"Vzz_1e21_V_per_m2": 0.144, "asymmetry": 0.0}, "Cl1": {"Vzz_1e21_V_per_m2": 18.8, "asymmetry": 0.19, "Vzz_axis": "towards a neighbouring Rh", "isotope": "35Cl", "quadrupole_coupling_size_MHz": 37.2, "highest_NQR_line_MHz": 18.7}, "Cl2": {"Vzz_1e21_V_per_m2": 18.0, "asymmetry": 0.13, "Vzz_axis": "towards a neighbouring Rh", "isotope": "35Cl", "quadrupole_coupling_size_MHz": 35.5, "highest_NQR_line_MHz": 17.8}}}, "structure": {"cell": {"a": 6.811, "c": 18.701}, "sites": [["Na", "3a", 0, 0, 0], ["Na", "3a", 0, 0, 0.4761], ["Tl", "3a", 0, 0, 0.1874], ["Rh", "3a", 0, 0, 0.6675], ["Cl", "9b", -0.0078, 0.2824, 0.7392], ["Cl", "9b", 0.0354, 0.7438, 0.5919]], "relaxed_in": "r²SCAN+rVV10", "starting_structure": "a calculated one from the Alexandria database"}, "ground_state": {"method": "r²SCAN+rVV10", "program": "dft", "energy_above_hull_meV_per_atom": 67, "magnetic_order": "none"}, "notes_on_the_results": {"notes": ["By Löwdin's projections, Cl1's p orbital along the axis of Vzz holds 1.62 electrons, and the two across it 1.94 each on average; Cl2's p orbital along the axis of Vzz holds 1.61 electrons, and the two across it 1.92 each on average. These counts move charge from anions to cations, so they compare only between sites with like neighbours, and to about 0.03 electron. In our tests such counts followed large changes of a gradient, but not always those of about 10%."]}, "run_times": {"this_property": ["r²SCAN+rVV10 single point with electric field gradients (10 atoms, 196 k-points): 51 s on 4 vCPUs (Intel Xeon).", "r²SCAN+rVV10 single point (10 atoms, 196 k-points): 66 s on 4 vCPUs (Intel Xeon).", "Together these used 7.8 vCPU-minutes."]}}